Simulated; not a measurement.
{"formula": "Sc2AuZn", "space_group": "Fm-3m", "property": "relaxed structure and formation energy", "method": {"name": "r²SCAN", "program": "our DFT code", "known_error": "On alloys and other crystals with few anions or none in our tests, it missed measured formation enthalpies by 0.05 eV per atom and volumes by 1.5% on average. Its competing phases and elements may have used any of our builds. Put on one zero, their energies agreed within 0.13 meV per atom in nine of ten, but about one magnetic run in fifty ended in another state."}, "notes": ["A learned potential took the relaxation's first steps, and DFT finished it. No distortion of lower symmetry was looked for, except any that an order of spins or orbitals brings, so the crystal may be unstable against one.", "The values with spin–orbit coupling rest on a further run, with no atom moved. All the others leave it out. In our tests on six compounds, our DFT code and VASP differed by 0.01 eV per atom on average in the coupling's effect on the formation energy.", "The hull is built from a list of measured and predicted phases of these elements, in the same method. Most of those were relaxed by a learned potential and then loosely by DFT, which in a few left the potential's cell as it was.", "In our tests the cohesive energies of 22 transition metals missed by 0.4 eV per atom on average, and a compound carries its elements' errors in proportion.", "The states at the Fermi level are averaged over about 0.1 eV.", "The formation energy is relative to hcp Sc (ferromagnetic in r²SCAN, unlike the real metal; the moments lower that metal by about 40 meV per Sc atom), fcc Au and hcp Zn.", "The relaxed crystal is itself among the listed phases, one from the Materials Project."], "caution": "Some of these results are doubtful; see the notes after them.", "structure": {"cell": {"a": 6.718}, "sites": [["Sc", "8c", 0.25, 0.25, 0.25], ["Au", "4a", 0, 0, 0], ["Zn", "4b", 0.5, 0.5, 0.5]], "relaxed_in": "r²SCAN", "before_relaxation": {"source": "a calculated one from the Materials Project", "space_group": "Fm-3m", "cell": {"a": 6.724}, "sites": [["Sc", "8c", 0.25, 0.25, 0.25], ["Au", "4a", 0, 0, 0], ["Zn", "4b", 0.5, 0.5, 0.5]]}}, "values": {"formation_energy_eV_per_atom": -0.635, "energy_above_hull_meV_per_atom": 16, "cohesive_energy_eV_per_atom": 3.87, "band_gap_eV": 0.0, "states_at_fermi_level_per_eV_per_atom": 0.61, "unenhanced_sommerfeld_coefficient_mJ_per_K2_per_mol_of_atoms": 1.44, "density_g_per_cm3": 7.72, "volume_Å3_per_atom": 18.95, "magnetic_order": "none", "formation_energy_with_spin_orbit_eV_per_atom": -0.657, "band_gap_with_spin_orbit_eV": 0.0, "states_at_fermi_level_with_spin_orbit_per_eV_per_atom": 0.63, "dimensions_of_bonding": 3, "is_polar": false, "nearest_neighbours_Å": {"Sc–Au": 2.91, "Sc–Zn": 2.91}, "neighbours": {"Sc": "4 Au at 2.91 Å, 4 Zn at 2.91 Å and 6 Sc at 3.36 Å", "Au": "8 Sc at 2.91 Å and 6 Zn at 3.36 Å", "Zn": "8 Sc at 2.91 Å and 6 Au at 3.36 Å"}, "lowest_mixture_of_other_formulas": [{"formula": "Sc4AuZn3", "space_group": "P4/mmm", "share_of_atoms": 0.5, "formation_energy_eV_per_atom": -0.53, "structure_is_by_analogy": true}, {"formula": "Sc4Au3Zn", "space_group": "R-3m", "share_of_atoms": 0.5, "formation_energy_eV_per_atom": -0.754, "structure_is_from": "Alexandria"}], "energy_above_that_mixture_meV_per_atom": 7}, "notes_on_the_results": {"notes": ["The crystal lies 16 meV per atom above another structure of this formula, one from OQMD in space group P4/mmm. That structure has a formation energy of −0.651 eV per atom and 18.9 Å³ per atom, and is listed with 4 atoms in its primitive cell. On its own mesh of k-points, that structure's gap is zero in r²SCAN.", "No lower state came from starting with parallel or opposed spins."]}, "run_times": {"relaxation_and_ground_state": ["The learned potential PET-MAD, first guess at the structure, which DFT may not use (4 atoms): 10 s on 4 vCPUs (Intel Xeon).", "Our DFT code, r²SCAN single point, 11 runs: from 4 s (4 atoms, 432 k-points, light settings) to 21 s (8 atoms, 256 k-points, spin-polarised, light settings) on 4 vCPUs (Intel Xeon), summing to 2.0 min.", "Our DFT code, r²SCAN relaxation, 2 runs (4 atoms, 4 steps): 6 s (8×8×8 k-mesh) and 13 s (14×14×14 k-mesh) on 4 vCPUs (Intel Xeon).", "Our DFT code, r²SCAN single point with band energies (4 atoms, 8×8×8 k-mesh, bands at 108 k-points): 8 s on 4 vCPUs (Intel Xeon).", "Our DFT code, r²SCAN single point with density of states (4 atoms, 12×12×12 k-mesh): 10 s on 4 vCPUs (Intel Xeon).", "Our DFT code, r²SCAN+SOC single point with density of states (4 atoms, 12×12×12 k-mesh): 6 s on 16 vCPUs (AMD EPYC).", "Together these used 13 vCPU-minutes."]}}